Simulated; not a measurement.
{"material": "amorphous SiO₂/largely crystalline HfO₂ with an oxide layer of Sc", "family": "dipole layers between amorphous silica and largely crystalline hafnia", "design": {"dopant": "Sc", "codopant": null, "share": 50}, "added_cations_1e14_per_cm2": {"Sc": 7.26}, "method": "Learned potentials made this structure. NEP89 quenched the two films, and PET-MAD relaxed them, and then, with every mass set to 25 u, melted the middle of the stack at 5000 K, held it at 3200 K for 4.5 ps, cooled it to 1400 K in 9 ps and then to 100 K, and relaxed it. r²SCAN at 500 eV (PAW, Γ point, dipole correction) then relaxed it for up to 12 steps, towards 0.12 eV/Å. Atoms tagged 0 stayed where the potentials put them, and those tagged 2 moved as one body. The undoped stacks' and crystalline oxides' values were calculated beforehand in the DFT code, with the same PAW files. A threshold shift is the vacuum step of a blank, which is the same stack with a layer of HfO₂, less this stack's.", "check_against_measurements": "This method missed its check: for six elements, differences between mean shifts were 0.32 V off, where 0.25 was allowed and predicting no change gives 0.44. That supports a large change's direction, and not its size. The other quantities are unchecked. Measured with Sc alone, in other stacks: −0.05 V for a whole film of its oxide, with fixed charge taken out (Adachi et al., ECS Transactions 11(4), 157, 2007).", "limits": "There is no silicon channel, gate metal or fixed charge, and the layer was put at the interface by hand. The potentials have no explicit long-range electrostatics. PET-MAD's energies favour large dipoles more than r²SCAN's do, so it probably exaggerates differences between layers. The slab's free faces can set its gap. The melt's height is fixed by an assumed volume for each oxide, which the added thickness mostly repeats.", "note": "This is one small glass. Its step scatters from glass to glass by 0.6 to 1.2 V, depending on the layer, so only the mean of many is a prediction. A state's shares are as the DFT code divides it among the atoms, and another division would give other shares.", "zero_of_the_shifts": "The blank only adds HfO₂ to HfO₂, which should shift nothing, yet its vacuum step lies 0.26 ± 0.05 V from that of the stack with no layer, for an unknown cause. So the zero of these shifts is unsure by about that much, and those from the blank were mostly more negative than the measured ones. This layer's mean shift is negative from the blank and positive from the stack with no layer, so the calculation doesn't show which way it moves a threshold.", "threshold_shift_of_all_cells_V": {"mean": -0.062, "standard_error": 0.065, "cells": 127, "mean_from_the_stack_with_no_layer": 0.209}, "r2SCAN": {"vacuum_step_hafnia_less_silica_eV": -1.224, "slab_gap_eV": 4.416, "highest_filled_state_shares": {"Si": 0.02, "O": 0.95, "Hf": 0.02, "Sc": 0.02}, "lowest_empty_state_shares": {"Si": 0.0, "O": 0.38, "Hf": 0.5, "Sc": 0.12}, "threshold_shift_V": -0.617, "largest_force_left_eV_per_angstrom": 0.115, "dopants": {"Sc": {"effective_coordination_number": 4.59, "oxygen_bond_angstrom": 2.05, "share_of_its_oxygens_on_Si": 0.43, "share_of_its_oxygens_on_Hf": 0.6}}, "Si_O_Si_bridges": 41, "oxygens_on_one_Si": 14, "O_O_bonds": 0}, "structure_from_the_learned_potentials": {"cell_angstrom": [10.5, 10.5, 29.0], "elements": "Si O O O O Si Si O O O Si O Si O O Si Si O Si Si O O O O O O O Si O O Si O O O O O O O Si O Si Si O O Si O Si O O O O Si O O O O Si O O O Si O O Si O O Si O O Si Si Si O O O O Hf O O Hf Hf O O O O O Hf O O O O O Hf O O O Hf O O O O O O Hf O O Hf Hf Hf O O O O O Hf O O Hf Hf Hf O O Hf O O Hf O O O O Hf Hf O O Hf O Hf O Hf Hf O Hf Hf O Sc O O Sc O Sc O O Sc O O Sc O O O Sc Sc O Sc O", "tags": "11111010010010001101010101001101001111001001101010010010000111100101101111211121121112111212112221221111212212122111111222222121212211222212222211111111111111111111", "positions_angstrom": [[8.616, 0.07, 16.16], [2.668, 0.168, 13.204], [3.7, 6.566, 9.955], [9.345, 9.428, 13.094], [9.4, 1.31, 15.633], [1.683, 9.349, 6.097], [9.149, 7.076, 9.803], [3.358, 4.165, 8.693], [4.925, 0.256, 5.855], [9.102, 8.608, 10.526], [9.61, 0.079, 6.282], [5.833, 0.377, 8.322], [4.897, 2.236, 11.056], [0.012, 7.313, 8.974], [5.95, 8.423, 5.526], [5.747, 9.278, 8.592], [7.616, 1.995, 10.083], [1.056, 8.957, 11.881], [7.364, 8.308, 6.37], [6.218, 10.056, 11.33], [2.105, 6.207, 7.941], [4.962, 0.634, 11.468], [8.967, 1.576, 6.104], [10.006, 0.591, 11.383], [4.511, 8.769, 7.646], [5.78, 8.982, 10.16], [7.072, 8.589, 7.953], [4.584, 9.181, 6.052], [8.602, 2.737, 11.117], [0.745, 2.85, 11.389], [1.116, 0.447, 8.402], [4.769, 3.116, 12.364], [8.209, 4.13, 6.794], [3.106, 8.949, 5.374], [0.175, 5.075, 12.779], [7.002, 0.036, 16.042], [7.39, 0.476, 10.671], [6.425, 9.327, 12.737], [8.014, 2.541, 7.026], [8.266, 6.064, 8.694], [10.381, 2.413, 14.97], [0.682, 6.831, 7.569], [0.907, 7.991, 6.491], [3.931, 8.513, 14.917], [9.787, 8.44, 14.287], [1.533, 2.036, 8.388], [10.036, 9.478, 11.607], [8.243, 2.182, 8.598], [1.739, 5.042, 10.54], [2.145, 10.183, 7.409], [6.48, 2.259, 6.618], [9.887, 2.113, 11.894], [10.131, 0.107, 7.839], [10.202, 5.732, 6.913], [4.846, 5.657, 17.659], [7.892, 6.78, 6.2], [8.597, 5.654, 7.144], [3.987, 2.076, 7.428], [8.492, 9.428, 5.962], [9.13, 6.179, 11.125], [1.318, 4.273, 11.943], [5.356, 6.486, 11.985], [6.128, 2.677, 10.11], [5.31, 1.259, 7.059], [0.48, 10.253, 5.403], [3.511, 2.029, 10.135], [3.064, 2.584, 8.626], [1.448, 10.375, 9.823], [7.824, 5.087, 13.086], [2.675, 5.5, 9.26], [3.978, 7.169, 11.439], [9.217, 5.748, 12.694], [3.605, 7.809, 19.741], [7.179, 2.952, 16.509], [1.844, 9.121, 21.812], [8.9, 0.044, 17.8], [3.438, 3.943, 18.103], [4.997, 0.499, 17.832], [8.843, 9.121, 21.81], [8.716, 1.192, 19.545], [3.511, 9.33, 18.358], [3.595, 8.795, 23.625], [10.327, 3.757, 15.872], [9.755, 2.452, 13.457], [5.388, 3.132, 18.234], [1.84, 1.149, 21.61], [0.146, 4.224, 17.776], [0.125, 5.261, 19.851], [1.883, 5.372, 17.798], [5.343, 3.87, 21.81], [7.131, 2.431, 19.788], [8.844, 3.873, 21.814], [5.254, 6.61, 19.418], [3.546, 2.561, 19.695], [3.593, 1.102, 23.565], [0.092, 6.354, 23.575], [3.595, 10.234, 22.094], [9.231, 9.15, 15.644], [7.094, 6.353, 23.57], [1.845, 3.873, 21.809], [0.174, 7.818, 19.849], [7.075, 10.416, 19.843], [0.016, 0.134, 19.912], [5.252, 1.54, 19.583], [0.096, 3.543, 23.624], [8.933, 8.105, 18.085], [5.343, 7.649, 23.2], [0.093, 10.236, 22.095], [7.426, 3.822, 18.286], [7.092, 3.543, 23.626], [9.288, 2.837, 18.573], [0.093, 8.797, 23.624], [8.841, 1.149, 21.614], [1.562, 2.889, 18.249], [1.864, 6.589, 19.469], [3.561, 5.237, 19.909], [6.507, 7.842, 15.204], [5.508, 1.928, 16.398], [8.841, 6.626, 19.478], [8.843, 7.649, 23.201], [8.845, 6.4, 21.616], [3.595, 6.353, 23.572], [5.343, 2.398, 23.2], [5.341, 1.148, 21.614], [0.093, 1.103, 23.567], [0.194, 9.171, 18.389], [7.092, 8.794, 23.625], [5.226, 5.625, 14.564], [5.341, 6.396, 21.617], [5.232, 8.265, 17.769], [8.844, 2.398, 23.2], [1.843, 7.65, 23.204], [1.373, 1.849, 14.954], [7.013, 5.207, 19.864], [0.094, 4.988, 22.101], [5.344, 9.12, 21.808], [3.594, 4.987, 22.099], [7.094, 1.102, 23.571], [2.445, 8.622, 13.496], [7.094, 4.985, 22.099], [1.842, 6.4, 21.62], [1.844, 2.398, 23.196], [7.095, 10.236, 22.097], [3.593, 3.544, 23.624], [7.111, 9.083, 18.257], [2.954, 6.655, 12.647], [1.845, 0.008, 18.025], [3.099, 2.027, 14.237], [1.863, 8.057, 17.943], [5.694, 9.64, 14.593], [3.658, 10.497, 19.988], [3.804, 3.028, 16.165], [4.934, 6.98, 16.031], [2.465, 3.904, 13.042], [3.703, 8.749, 11.625], [4.231, 4.958, 13.05], [4.85, 1.002, 14.736], [0.851, 8.212, 14.566], [9.086, 7.03, 13.788], [1.932, 1.364, 19.501], [6.719, 6.657, 13.571], [7.002, 7.674, 19.623], [2.736, 10.476, 11.225], [8.812, 5.328, 17.904]]}, "structure_after_r2SCAN": {"cell_angstrom": [10.5, 10.5, 29.0], "elements": "Si O O O O Si Si O O O Si O Si O O Si Si O Si Si O O O O O O O Si O O Si O O O O O O O Si O Si Si O O Si O Si O O O O Si O O O O Si O O O Si O O Si O O Si O O Si Si Si O O O O Hf O O Hf Hf O O O O O Hf O O O O O Hf O O O Hf O O O O O O Hf O O Hf Hf Hf O O O O O Hf O O Hf Hf Hf O O Hf O O Hf O O O O Hf Hf O O Hf O Hf O Hf Hf O Hf Hf O Sc O O Sc O Sc O O Sc O O Sc O O O Sc Sc O Sc O", "tags": "11111010010010001101010101001101001111001001101010010010000111100101101111211121121112111212112221221111212212122111111222222121212211222212222211111111111111111111", "positions_angstrom": [[8.039, -0.189, 15.979], [2.204, 0.018, 13.009], [3.684, 6.538, 9.993], [9.063, 9.289, 12.961], [8.667, 1.062, 15.28], [1.683, 9.349, 6.097], [9.114, 7.039, 9.762], [3.358, 4.165, 8.693], [4.925, 0.256, 5.855], [8.856, 8.556, 10.374], [9.61, 0.079, 6.282], [5.833, 0.377, 8.322], [4.865, 2.263, 10.981], [0.012, 7.313, 8.974], [5.95, 8.423, 5.526], [5.747, 9.278, 8.592], [7.535, 1.94, 10.025], [0.705, 8.573, 11.744], [7.364, 8.308, 6.37], [6.135, 10.055, 11.334], [2.105, 6.207, 7.941], [4.91, 0.683, 11.489], [8.967, 1.576, 6.104], [9.894, 0.429, 11.251], [4.511, 8.769, 7.646], [5.646, 9.002, 10.162], [7.072, 8.589, 7.953], [4.584, 9.181, 6.052], [8.481, 2.652, 11.096], [0.573, 2.749, 11.181], [1.116, 0.447, 8.402], [4.756, 3.267, 12.167], [8.209, 4.13, 6.794], [3.106, 8.949, 5.374], [0.041, 4.937, 12.698], [6.422, -0.288, 15.945], [7.305, 0.431, 10.631], [6.264, 9.355, 12.744], [8.014, 2.541, 7.026], [8.266, 6.064, 8.694], [9.899, 2.042, 14.901], [0.682, 6.831, 7.569], [0.907, 7.991, 6.491], [3.472, 8.258, 14.815], [9.435, 8.291, 14.166], [1.533, 2.036, 8.388], [9.8, 9.326, 11.499], [8.243, 2.182, 8.598], [1.714, 4.951, 10.51], [2.145, 10.183, 7.409], [6.48, 2.259, 6.618], [9.781, 1.952, 11.752], [10.131, 0.107, 7.839], [10.202, 5.732, 6.913], [4.19, 5.319, 17.504], [7.892, 6.78, 6.2], [8.597, 5.654, 7.144], [3.987, 2.076, 7.428], [8.492, 9.428, 5.962], [9.072, 6.144, 11.083], [1.149, 4.122, 11.828], [5.19, 6.396, 12.154], [6.061, 2.624, 9.972], [5.31, 1.259, 7.059], [0.48, 10.253, 5.403], [3.47, 1.999, 10.116], [3.064, 2.584, 8.626], [1.476, 10.35, 9.821], [7.734, 4.807, 12.956], [2.675, 5.5, 9.26], [3.872, 7.089, 11.513], [9.067, 5.591, 12.599], [2.924, 7.448, 19.552], [6.561, 2.634, 16.363], [1.153, 8.727, 21.619], [8.355, -0.213, 17.595], [2.782, 3.593, 17.975], [4.329, 0.143, 17.637], [8.151, 8.727, 21.617], [8.053, 0.835, 19.371], [2.837, 8.964, 18.16], [2.903, 8.401, 23.432], [9.79, 3.403, 15.755], [9.698, 2.238, 13.313], [4.736, 2.782, 18.086], [1.148, 0.755, 21.417], [-0.507, 3.883, 17.666], [-0.556, 4.899, 19.673], [1.226, 5.024, 17.64], [4.652, 3.476, 21.617], [6.46, 2.054, 19.624], [8.153, 3.479, 21.621], [4.587, 6.26, 19.251], [2.883, 2.182, 19.527], [2.902, 0.708, 23.372], [-0.599, 5.96, 23.382], [2.904, 9.84, 21.901], [8.751, 8.923, 15.498], [6.402, 5.959, 23.377], [1.153, 3.479, 21.616], [-0.518, 7.456, 19.634], [6.418, 10.049, 19.618], [-0.652, -0.249, 19.732], [4.586, 1.164, 19.4], [-0.595, 3.149, 23.431], [8.251, 7.785, 17.875], [4.652, 7.255, 23.007], [-0.599, 9.842, 21.902], [6.766, 3.477, 18.15], [6.401, 3.149, 23.433], [8.63, 2.509, 18.458], [-0.599, 8.403, 23.43], [8.15, 0.755, 21.421], [0.904, 2.545, 18.118], [1.189, 6.242, 19.287], [2.885, 4.869, 19.735], [6.045, 7.556, 15.14], [4.902, 1.604, 16.258], [8.161, 6.299, 19.283], [8.151, 7.255, 23.008], [8.153, 6.006, 21.423], [2.903, 5.959, 23.379], [4.651, 2.004, 23.007], [4.65, 0.754, 21.421], [-0.598, 0.709, 23.374], [-0.472, 8.825, 18.174], [6.4, 8.4, 23.432], [4.92, 5.229, 14.602], [4.65, 6.002, 21.424], [4.578, 7.922, 17.61], [8.152, 2.004, 23.007], [1.151, 7.256, 23.011], [0.813, 1.327, 15.113], [6.327, 4.852, 19.696], [-0.598, 4.594, 21.908], [4.653, 8.726, 21.615], [2.903, 4.593, 21.906], [6.403, 0.708, 23.378], [2.023, 8.456, 13.326], [6.403, 4.591, 21.906], [1.151, 6.006, 21.426], [1.152, 2.004, 23.003], [6.403, 9.842, 21.904], [2.902, 3.15, 23.431], [6.445, 8.74, 18.026], [2.721, 6.52, 12.576], [1.182, -0.35, 17.833], [2.472, 1.732, 14.274], [1.191, 7.695, 17.754], [5.225, 9.348, 14.445], [2.98, 10.118, 19.791], [3.184, 2.705, 16.022], [4.414, 6.704, 15.895], [2.219, 3.603, 12.97], [3.573, 8.669, 11.693], [3.891, 4.786, 13.045], [4.286, 0.715, 14.582], [0.49, 8.117, 14.509], [8.814, 6.835, 13.721], [1.258, 0.986, 19.323], [6.514, 6.162, 13.718], [6.336, 7.326, 19.419], [2.816, 10.482, 11.16], [8.135, 4.993, 17.727]]}, "run_times": ["melt and quench of 2 cells with the learned potential PET-MAD, 64 runs (164 atoms): 3,988 to 5,623 s each on 4 vCPUs (AMD EPYC).", "r²SCAN relaxation, 127 runs (164 atoms): 100 to 1,087 s each on 16 vCPUs (AMD EPYC, Intel Xeon).", "HSE06 single point, 4 runs (164 atoms): 388 to 533 s each on 16 vCPUs (AMD EPYC)."]}